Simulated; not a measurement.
{"series": "Core levels after adsorption of H2O on bare Al₂O₃", "what_changes": "its form and face", "about": "These values are gathered from the members' own records, and the series may have further members that aren't given here. A pair of members is compared in the methods that have both. The methods disagree on it if two put it in opposite orders, each by more than any stated margin, and it's otherwise too close to tell if one is within that margin. Signs are counted likewise. A percentage is null where the mean size is within the margin. Agreement between methods doesn't show that they're right.", "quantities": [{"quantity": "O 1s binding energy from the clean face's vacuum level, in eV", "methods_and_checks": ["Plane-wave PAW DFT in VASP 6.6.1, as the difference of total energies with and without a core hole, corrected on a surface for the hole's periodic images. Each functional takes the same structure, which r²SCAN+rVV10 in our DFT code relaxed, mostly from a learned potential's proposal. Each element's binding energies are tied to one measured line, so the functionals' agreement on their size shows little, and it's their changes between members that test them. The runs have a frozen core, and on our test molecules r²SCAN's 2p shifts of Al, Si, P and S were on average 6 to 7% larger than all-electron PySCF's, by up to 0.6 eV, and some metals' were off by as large a share or more. A small shift whose initial- and final-state parts nearly cancel can be off by a larger one. A member with unlike atoms of an element gives the sort that its note names. Unless the quantity names an element, that atom can be of another element from one member to the next, as the one that binds comes first. Outside metals each face has its own zero, its vacuum level, so a change of binding energy between faces includes that of their potentials, and spectra wouldn't show it as it stands. Members can differ in their site and coverage, and their own records have the known errors."], "members": [{"member": "bare α-Al₂O₃(0001)", "note": "1s of O in H2O, bonded to 2 H, and to Al of the surface", "r²SCAN": 541.04, "HSE06": 541.05, "PBEsol": 540.9}, {"member": "bare amorphous Al₂O₃", "note": "1s of O in H2O, bonded to 2 H, and to Al of the surface", "r²SCAN": 540.05, "HSE06": 540.03, "PBEsol": 539.89}], "agreement": {"margin": 0.1, "all methods": {"on_each_member's_sign": {"agree": 2, "disagree": 0}, "on_each_pair's_order": {"agree": 1, "disagree": 0}}, "HSE06 against r²SCAN": {"on_each_member's_sign": {"agree": 2, "disagree": 0}, "on_each_pair's_order": {"agree": 1, "disagree": 0}, "mean_difference": -0.005, "mean_absolute_difference_as_percent_of_the_mean_size": 0.0, "mean_absolute_difference_in_changes_between_members_as_percent_of_their_mean_size": 3.0}, "PBEsol against r²SCAN": {"on_each_member's_sign": {"agree": 2, "disagree": 0}, "on_each_pair's_order": {"agree": 1, "disagree": 0}, "mean_difference": -0.15, "mean_absolute_difference_as_percent_of_the_mean_size": 0.0, "mean_absolute_difference_in_changes_between_members_as_percent_of_their_mean_size": 2.0}}}, {"quantity": "shift from free H2O's O bonded to 2 H, in eV", "methods_and_checks": ["Plane-wave PAW DFT in VASP 6.6.1, as the difference of total energies with and without a core hole, corrected on a surface for the hole's periodic images. Each functional takes the same structure, which r²SCAN+rVV10 in our DFT code relaxed, mostly from a learned potential's proposal. Each element's binding energies are tied to one measured line, so the functionals' agreement on their size shows little, and it's their changes between members that test them. The runs have a frozen core, and on our test molecules r²SCAN's 2p shifts of Al, Si, P and S were on average 6 to 7% larger than all-electron PySCF's, by up to 0.6 eV, and some metals' were off by as large a share or more. A small shift whose initial- and final-state parts nearly cancel can be off by a larger one. A member with unlike atoms of an element gives the sort that its note names. Unless the quantity names an element, that atom can be of another element from one member to the next, as the one that binds comes first. Outside metals each face has its own zero, its vacuum level, so a change of binding energy between faces includes that of their potentials, and spectra wouldn't show it as it stands. Members can differ in their site and coverage, and their own records have the known errors."], "members": [{"member": "bare α-Al₂O₃(0001)", "note": "1s of O in H2O, bonded to 2 H, and to Al of the surface; counted from free H2O's O bonded to 2 H", "r²SCAN": 1.14, "HSE06": 1.15, "PBEsol": 1.0}, {"member": "bare amorphous Al₂O₃", "note": "1s of O in H2O, bonded to 2 H, and to Al of the surface; counted from free H2O's O bonded to 2 H", "r²SCAN": 0.15, "HSE06": 0.13, "PBEsol": -0.01}], "agreement": {"margin": 0.1, "all methods": {"on_each_member's_sign": {"agree": 1, "disagree": 0, "too_close_to_tell": 1}, "on_each_pair's_order": {"agree": 1, "disagree": 0}}, "HSE06 against r²SCAN": {"on_each_member's_sign": {"agree": 2, "disagree": 0}, "on_each_pair's_order": {"agree": 1, "disagree": 0}, "mean_difference": -0.005, "mean_absolute_difference_as_percent_of_the_mean_size": 2.3, "mean_absolute_difference_in_changes_between_members_as_percent_of_their_mean_size": 3.0}, "PBEsol against r²SCAN": {"on_each_member's_sign": {"agree": 1, "disagree": 0, "too_close_to_tell": 1}, "on_each_pair's_order": {"agree": 1, "disagree": 0}, "mean_difference": -0.15, "mean_absolute_difference_as_percent_of_the_mean_size": 23.3, "mean_absolute_difference_in_changes_between_members_as_percent_of_their_mean_size": 2.0}}}, {"quantity": "shift from the substrate's own line, of a surface atom that the species has changed, in eV", "methods_and_checks": ["Plane-wave PAW DFT in VASP 6.6.1, as the difference of total energies with and without a core hole, corrected on a surface for the hole's periodic images. Each functional takes the same structure, which r²SCAN+rVV10 in our DFT code relaxed, mostly from a learned potential's proposal. Each element's binding energies are tied to one measured line, so the functionals' agreement on their size shows little, and it's their changes between members that test them. The runs have a frozen core, and on our test molecules r²SCAN's 2p shifts of Al, Si, P and S were on average 6 to 7% larger than all-electron PySCF's, by up to 0.6 eV, and some metals' were off by as large a share or more. A small shift whose initial- and final-state parts nearly cancel can be off by a larger one. A member with unlike atoms of an element gives the sort that its note names. Unless the quantity names an element, that atom can be of another element from one member to the next, as the one that binds comes first. Outside metals each face has its own zero, its vacuum level, so a change of binding energy between faces includes that of their potentials, and spectra wouldn't show it as it stands. Members can differ in their site and coverage, and their own records have the known errors."], "members": [{"member": "bare α-Al₂O₃(0001)", "note": "2p3/2 of surface Al bonded to 3 O, and to O of the species", "r²SCAN": 0.1, "HSE06": 0.16, "PBEsol": 0.21}, {"member": "bare amorphous Al₂O₃", "note": "2p3/2 of surface Al bonded to 4 O, and to O of the species", "r²SCAN": 0.37, "HSE06": 0.38, "PBEsol": 0.35}], "agreement": {"margin": 0.1, "all methods": {"on_each_member's_sign": {"agree": 1, "disagree": 0, "too_close_to_tell": 1}, "on_each_pair's_order": {"agree": 1, "disagree": 0}}, "HSE06 against r²SCAN": {"on_each_member's_sign": {"agree": 1, "disagree": 0, "too_close_to_tell": 1}, "on_each_pair's_order": {"agree": 1, "disagree": 0}, "mean_difference": 0.035, "mean_absolute_difference_as_percent_of_the_mean_size": 14.9, "mean_absolute_difference_in_changes_between_members_as_percent_of_their_mean_size": 18.5}, "PBEsol against r²SCAN": {"on_each_member's_sign": {"agree": 1, "disagree": 0, "too_close_to_tell": 1}, "on_each_pair's_order": {"agree": 1, "disagree": 0}, "mean_difference": 0.045, "mean_absolute_difference_as_percent_of_the_mean_size": 27.7, "mean_absolute_difference_in_changes_between_members_as_percent_of_their_mean_size": 48.1}}}]}